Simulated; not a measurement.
{"formula": "MgCrON", "space_group": "P4/mmm", "property": "relaxed structure and formation energy", "method": {"name": "r²SCAN", "program": "dft", "known_error": "On magnetic metals in our tests, it missed measured formation enthalpies by 0.08 eV per atom and volumes by 2% on average. Its competing phases and elements may have used any of our builds. Put on one zero, their energies agreed within 0.13 meV per atom in nine of ten, but about one magnetic run in fifty ended in another state."}, "notes": ["A learned potential took the relaxation's first steps, and DFT finished it. No distortion of lower symmetry was looked for, except any that an order of spins or orbitals brings, so the crystal may be unstable against one.", "The hull is built from a list of measured and predicted phases of these elements, in the same method. Most of those were relaxed by a learned potential and then loosely by DFT, which in a few left the potential's cell as it was.", "In our tests the cohesive energies of 22 transition metals missed by 0.4 eV per atom on average, and a compound carries its elements' errors in proportion.", "Our list of phases has no other structure of this formula, so none was compared.", "r²SCAN can give a metal moments that are too large, or that the real one lacks, and can choose the wrong order."], "caution": "Some of these results are doubtful; see the notes after them.", "values": {"formation_energy_eV_per_atom": -1.499, "energy_above_hull_meV_per_atom": 419, "cohesive_energy_eV_per_atom": 4.71, "band_gap_eV": 0.0, "states_at_fermi_level_per_eV_per_atom": 0.21, "unenhanced_sommerfeld_coefficient_mJ_per_K2_per_mol_of_atoms": 0.49, "density_g_per_cm3": 4.78, "volume_Å3_per_atom": 9.24, "magnetic_order": "antiferromagnetic", "kind_of_order_is_decided_in_this_method": true, "net_moment_μB_per_formula_unit": 0.0, "dimensions_of_bonding": 3, "is_polar": false, "nearest_neighbours_Å": {"Cr–N": 2.03, "Mg–O": 2.03}, "neighbours": {"Mg": "2 O at 2.03 Å and 4 N at 2.13 Å [MgO₂N₄ octahedron]", "Cr": "2 N at 2.03 Å and 4 O at 2.13 Å [CrN₂O₄ octahedron]", "O": "2 Mg at 2.03 Å and 4 Cr at 2.13 Å", "N": "2 Cr at 2.03 Å and 4 Mg at 2.13 Å"}, "shortest_distances_of_other_pairs_Å": {"Mg–Cr": 2.94, "Mg–Mg": 3.02, "Cr–Cr": 3.02}, "lowest_mixture_of_other_formulas": [{"formula": "CrN", "space_group": "Fm-3m", "share_of_atoms": 0.5, "formation_energy_eV_per_atom": -0.862, "structure_is_from": "the Materials Project"}, {"formula": "MgO", "space_group": "Fm-3m", "share_of_atoms": 0.5, "formation_energy_eV_per_atom": -2.973, "structure_is_from": "the Materials Project"}], "energy_above_that_mixture_meV_per_atom": 419}, "structure": {"cell": {"a": 3.017, "c": 4.058}, "sites": [["Mg", "1a", 0, 0, 0], ["Cr", "1d", 0.5, 0.5, 0.5], ["O", "1b", 0, 0, 0.5], ["N", "1c", 0.5, 0.5, 0]], "relaxed_in": "r²SCAN", "before_relaxation": {"source": "a calculated one from the Open Quantum Materials Database", "space_group": "P4/mmm", "cell": {"a": 3.051, "c": 4.13}, "sites": [["Mg", "1a", 0, 0, 0], ["Cr", "1d", 0.5, 0.5, 0.5], ["O", "1b", 0, 0, 0.5], ["N", "1c", 0.5, 0.5, 0]]}}, "notes_on_the_results": {"notes": ["The states at the Fermi level are averaged over about 0.1 eV. Its bands overlap so little that this average may be what gives it most of them, so they and the Sommerfeld coefficient are only rough.", "Through its 2 O and 4 N, Mg shares edges with 4 Mg and 8 Cr, and corners with 6 Mg (Mg–O/N–Mg 180°). Through its 4 O and 2 N, Cr shares edges with 8 Mg and 4 Cr, and corners with 6 Cr (Cr–N/O–Cr 180°).", "The formation energy is relative to hcp Mg, antiferromagnetic bcc Cr, O₂ molecules and N₂ molecules.", "It has no gap, as the valence and conduction bands overlap, by at least 0.20 eV.", "Without a U, r²SCAN may turn an insulating nitride with moments into a metal: in our tests HSE06 opened a gap of over 0.3 eV in 12 of 40 such metals."]}, "run_times": {"relaxation_and_ground_state": ["The learned potential PET-OMat, first guess at the structure, which DFT may not use (4 atoms): 12 s on 4 vCPUs (AMD EPYC).", "r²SCAN single point, 12 runs: from 6 s (4 atoms, 1,134 k-points, light settings) to 14 s (8 atoms, 1,152 k-points, spin-polarised) on 4 vCPUs (AMD EPYC), summing to 1.8 min.", "r²SCAN single point (16 atoms, 384 k-points, spin-polarised, light settings): 8 s on 16 vCPUs (AMD EPYC).", "r²SCAN relaxation (4 atoms, 972 k-points, spin-polarised, 5 steps): 11 s on 4 vCPUs (AMD EPYC).", "r²SCAN relaxation, 3 runs (spin-polarised): from 10 s (8 atoms, 600 k-points, 6 steps) to 13 s (4 atoms, 5,324 k-points, 5 steps) on 16 vCPUs (AMD EPYC), summing to 33 s.", "r²SCAN single point with band energies, 2 runs (8 atoms, 1,152 k-points, spin-polarised): 14 s (bands at 307 k-points) and 19 s (bands at 863 k-points) on 16 vCPUs (AMD EPYC).", "r²SCAN single point with band energies (8 atoms, 1,152 k-points, bands at 34 k-points, spin-polarised): 13 s on 4 vCPUs (AMD EPYC).", "Together these used 29 vCPU-minutes."]}}